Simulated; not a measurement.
{"formula": "Ba6PtO5", "space_group": "C2/m", "property": "lattice thermal conductivity", "of": {"temperature_K": 300}, "method": {"name": "harmonic phonons by finite displacements in r²SCAN", "program": "Our DFT code for the forces and phonopy 4.13 for the interpolation, with our own scripts for the force constants and sums", "known_error": "In our tests of r²SCAN, 11 of 136 crystals with a measured structure had an imaginary mode, and in 7 crystals whose lowest mode was at 20i to 73i cm⁻¹, VASP's lay within 9 cm⁻¹ of it."}, "notes": ["The values leave out spin–orbit coupling.", "The remaining notes are on the crystal's structure and ground state.", "In our tests on compounds of Rh, Ir, Pd, Pt or Au with oxygen or a halogen, the gap in r²SCAN was typically 30 to 50% narrower than HSE06's, which may itself be too wide."], "structure": {"cell": {"a": 6.993, "b": 12.107, "c": 6.947, "beta": 109.67}, "sites": [["Ba", "4i", 0.2634, 0, 0.7237], ["Ba", "8j", 0.2296, 0.3194, 0.7489], ["Pt", "2a", 0, 0, 0], ["O", "2d", 0, 0.5, 0.5], ["O", "4g", 0, 0.3308, 0], ["O", "4h", 0, 0.1686, 0.5]], "relaxed_in": "r²SCAN", "starting_structure": "a calculated one from the Alexandria database"}, "values": {"conductivity_W_per_m_K": null}, "ground_state": {"method": "r²SCAN", "program": "our DFT code", "energy_above_hull_meV_per_atom": 86, "magnetic_order": "none"}, "notes_on_the_results": {"notes": ["No conductivity was calculated, since the Boltzmann equation needs every phonon to be real.", "There are imaginary modes at 2 of the 6 wavevectors that were calculated. The lowest calculated mode is 22i cm⁻¹ at Γ. It has 66% of its kinetic energy on Ba and 26% on Pt. So the crystal would probably distort at 0 K, unless zero-point motion prevents it. Heat can make such a structure stable, which harmonic phonons can't show."]}, "run_times": {"this_property": ["Our DFT code, r²SCAN single point, 27 runs (12 atoms, 4×4×4 k-mesh): 24 to 42 s each on 4 vCPUs (Intel Xeon), summing to 16 min.", "Our DFT code, r²SCAN single point, 72 runs (24 atoms, 32 k-points): 9 to 32 s each on 16 vCPUs, summing to 19 min.", "Our DFT code, r²SCAN DFPT permittivity and Born charges with their ground state (12 atoms, 4×4×4 k-mesh, further k-points of its own for the field's response): 39 s on 16 vCPUs (Intel Xeon).", "phonopy, phonon spectrum and thermal properties from given force constants (12 atoms): 8 s on 4 vCPUs (Intel Xeon).", "phonopy, phonon density of states from given force constants (12 atoms): 4 s on 4 vCPUs (Intel Xeon).", "Together these used 6.2 vCPU-hours."]}}